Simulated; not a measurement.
{"formula": "Ra2CuScO4", "space_group": "P4/mmm", "property": "effective masses", "method": {"name": "r²SCAN without spin–orbit coupling or phonons, as the bare bands' conductivity masses, averaged over each edge's carriers at 300 K", "program": "The DFT code and BoltzTraP2 26.3.1"}, "notes": ["A carrier's mass is the harmonic mean over directions.", "The distance to the next band is the least at one k-point, among the states within 0.1 eV of the edge.", "Spin–orbit coupling on its heavy atoms can change the masses markedly.", "The remaining notes are on the crystal's structure and ground state.", "Nearly all the compounds of Ra from which the hull is built are copies of like elements' compounds, so a missing competing phase is likelier than usual.", "r²SCAN puts Cu's and Ag's filled d levels too high, so such a compound's gap is typically 0.8 to 1.5 eV too narrow, and can close."], "caution": "Some of these results are doubtful; see the notes after them.", "structure": {"cell": {"a": 4.202, "c": 7.979}, "sites": [["Ra", "2g", 0, 0, 0.2608], ["Cu", "1c", 0.5, 0.5, 0], ["Sc", "1d", 0.5, 0.5, 0.5], ["O", "2e", 0, 0.5, 0.5], ["O", "2h", 0.5, 0.5, 0.2245]], "relaxed_in": "r²SCAN", "starting_structure": "a calculated one, made by putting other elements into a structure from the Materials Project or the Crystallography Open Database, with its cell estimated from like compounds, by learned potentials and a fit to DFT's volumes"}, "values": {"electron_mass_mₑ": 2.0, "electron_masses_by_direction_mₑ": {"in the ab plane": 2.5, "along c": 1.4}, "electron_density_of_states_mass_mₑ": 4.3, "effective_density_of_conduction_states_at_300_K_per_cm3": 2.2e+20, "conduction_bottom_at": "X", "distance_to_the_next_conduction_band_eV": 0.0, "hole_mass_mₑ": 4.0, "hole_masses_by_direction_mₑ": {"in the ab plane": 3.6, "along c": 4.8}, "hole_density_of_states_mass_mₑ": 10, "effective_density_of_valence_states_at_300_K_per_cm3": 8.3e+20, "valence_top_at": "Z", "distance_to_the_next_valence_band_eV": 0.0}, "ground_state": {"method": "r²SCAN", "program": "dft", "energy_above_hull_meV_per_atom": 0, "magnetic_order": "none"}, "notes_on_the_results": {"notes": ["Two bands meet at the valence top, to within 5 meV."], "on_the_method": {"known_error": "We have no test on bands as narrow as its holes', whose masses depend strongly on the functional, and whose real carriers often hop as small polarons, while in our tests the electrons' masses of 12 semiconductors were 8% off HSE06's."}}, "run_times": {"this_property": ["r²SCAN single point with band energies, 2 runs (8 atoms, 64 k-points): 9 s (bands at 50 k-points) and 13 s (bands at 80 k-points) on 4 vCPUs (AMD EPYC).", "r²SCAN single point with band energies, 4 runs (8 atoms, 64 k-points): from 8 s (bands at 272 k-points) to 15 s (bands at 320 k-points) on 16 vCPUs, summing to 41 s.", "BoltzTraP2, band interpolation and Boltzmann transport (8 atoms, 4 bands, 616 irreducible k-points): 23 s on 4 vCPUs (Intel Xeon).", "Together these used 14 vCPU-minutes."]}}